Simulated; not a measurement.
{"material": "amorphous Y₀.₈Ba₀.₂O₁.₄ on 4H-SiC", "family": "amorphous insulators on GaN and silicon carbide", "design": {"channel": "4H-SiC", "host": "Y", "guest": "Ba", "share": 0.2, "nitrogen": 0}, "what": "one cell of amorphous Y₀.₈Ba₀.₂O₁.₄", "formula": "Ba8Y32O56", "method": "Quenched from the melt with the learned potential PET-MAD, which also gave the vibrations, and relaxed with its cell in r²SCAN (our DFT code). The gap with vibrations is from one snapshot, so its difference from the gap at rest is noisy. A gap is at Γ. It passes over one filled level for every 20 anions, and up to as many empty ones that are spread over fewer than ten atoms. The optical permittivity is from r²SCAN in VASP.", "check_against_measurements": {"summary": "Barriers for holes were compared with 18 photoemission values from three groups, mostly of simple oxides on GaN. A change of insulator within one group's values was 0.63 eV off, against 1.03 eV for predicting no change, but among the metal oxides alone it was hardly better than predicting no change. Barriers for electrons failed the same check (1.6 eV off, no better than no change), and oxynitrides, the interface's own dipole and the other properties are unchecked.", "properties": {"barrier for holes": {"bar": "missed, with an error in a change of 0.63 eV, where 0.5 was allowed and predicting no change gives 1.03", "least_change_taken_as_resolved": "0.65 eV"}}, "failed": {"barrier for electrons": "an error in a change of 1.63 eV, against a bar of 0.50 and 1.60 for predicting no change"}}, "known_limit": "Against 12 measured cases on GaN and SiC, ten of this method's conduction edges were within about 0.8 eV, as often high as low. MgO's was about 3 eV too low, and that of an oxide of Al and Ti 1.5 eV too high. So a change in the barrier for electrons between insulators was no better than predicting none.", "caveats": ["By our own rule, a cell is partly crystallised if its cations' strongest Bragg peak is over half a perfect crystal's. Glassy ones have 0.15 to 0.4 of it, and some lie between.", "The hybrid's gaps of these glasses can miss those of real films by about 2 eV either way. Silica's is 9.9 eV against a measured 8.9 (Afanas'ev and Stesmans, 2000), and MgO's barriers on GaN are 2.3 eV for holes and 0.1 for electrons, against a measured 1.2 and 2.8 (Supardan and colleagues, 2019)."], "quench_ps": 13.8, "partly_crystallised": false, "density_g_cm3": 4.735, "optical_permittivity_zz": 3.569, "gap_ev": {"r2scan": 3.49, "hse06": 4.419, "dielectric_dependent_pbe0": 5.409, "dielectric_dependent_pbe0_with_vibrations": 5.285}, "cations": {"Ba": {"anions_around": 5.0, "median_bond_angstrom": 2.701}, "Y": {"anions_around": 5.844, "median_bond_angstrom": 2.267}}, "largest_force_left_ev_angstrom": 0.045, "structure_from_learned_potential": {"lattice_angstrom": [[12.234, 0.0, 0.0], [0.0, 12.234, 0.0], [0.0, 0.0, 12.234]], "sites_fractional": [["Y", 0.1842, 0.5838, 0.3516], ["O", 0.9471, 0.7938, 0.9509], ["Y", 0.8551, 0.5058, 0.7392], ["O", 0.8472, 0.8713, 0.2509], ["O", 0.9073, 0.0532, 0.0952], ["O", 0.4025, 0.4643, 0.0793], ["Y", 0.4414, 0.1296, 0.2474], ["Ba", 0.5429, 0.5991, 0.9772], ["Y", 0.6293, 0.3668, 0.5622], ["Y", 0.6802, 0.3461, 0.2889], ["Y", 0.9886, 0.2212, 0.0862], ["Y", 0.9905, 0.7546, 0.2523], ["Y", 0.2452, 0.1601, 0.9676], ["O", 0.2308, 0.1444, 0.7828], ["O", 0.657, 0.9682, 0.0654], ["O", 0.5612, 0.4308, 0.4161], ["Y", 0.9365, 0.8147, 0.7612], ["O", 0.0949, 0.8165, 0.6341], ["Ba", 0.6205, 0.8412, 0.6861], ["O", 0.9214, 0.3713, 0.0262], ["O", 0.4566, 0.3886, 0.6316], ["O", 0.4572, 0.8703, 0.7989], ["O", 0.4266, 0.2072, 0.8857], ["O", 0.6185, 0.0922, 0.2853], ["Y", 0.1085, 0.3566, 0.5631], ["O", 0.6922, 0.7194, 0.0611], ["Y", 0.1718, 0.8528, 0.4579], ["Y", 0.9864, 0.0039, 0.2699], ["O", 0.2637, 0.271, 0.5689], ["Y", 0.7179, 0.6232, 0.2132], ["O", 0.0047, 0.6138, 0.4056], ["O", 0.0258, 0.9558, 0.8088], ["O", 0.1749, 0.5145, 0.6371], ["O", 0.5028, 0.3096, 0.2371], ["O", 0.5412, 0.2068, 0.5109], ["Y", 0.1858, 0.303, 0.2678], ["O", 0.8565, 0.0617, 0.3926], ["O", 0.0614, 0.8865, 0.1527], ["O", 0.3111, 0.2045, 0.3525], ["Y", 0.4599, 0.4892, 0.2536], ["Y", 0.3477, 0.2789, 0.7472], ["O", 0.7853, 0.4896, 0.3302], ["Y", 0.1159, 0.4831, 0.8006], ["O", 0.988, 0.6238, 0.7652], ["Ba", 0.9553, 0.4495, 0.2255], ["O", 0.0722, 0.3753, 0.3954], ["O", 0.7423, 0.5019, 0.6064], ["Ba", 0.5864, 0.8558, 0.2485], ["O", 0.8292, 0.2559, 0.2306], ["O", 0.5364, 0.6437, 0.2303], ["Y", 0.4082, 0.3167, 0.4623], ["O", 0.0039, 0.864, 0.4018], ["O", 0.1859, 0.7477, 0.2786], ["O", 0.1737, 0.9948, 0.3293], ["O", 0.9044, 0.6325, 0.1517], ["O", 0.8053, 0.5334, 0.8995], ["O", 0.6657, 0.463, 0.1434], ["Y", 0.24, 0.9041, 0.1883], ["O", 0.223, 0.6836, 0.4971], ["O", 0.7691, 0.858, 0.8207], ["O", 0.1691, 0.2854, 0.0893], ["O", 0.7563, 0.2741, 0.4621], ["Y", 0.2038, 0.1156, 0.4715], ["O", 0.0636, 0.1381, 0.9534], ["Y", 0.8192, 0.5946, 0.4673], ["Y", 0.0589, 0.6599, 0.5853], ["Y", 0.8269, 0.8667, 0.4387], ["O", 0.9898, 0.386, 0.7121], ["Ba", 0.2519, 0.9268, 0.7474], ["Y", 0.4957, 0.3025, 0.0272], ["O", 0.1091, 0.5549, 0.9634], ["Ba", 0.3715, 0.5758, 0.5829], ["O", 0.6625, 0.2306, 0.0525], ["Y", 0.7377, 0.1044, 0.1483], ["Ba", 0.0232, 0.15, 0.7522], ["Y", 0.2289, 0.4484, 0.0403], ["O", 0.3832, 0.166, 0.0912], ["Y", 0.0435, 0.9605, 0.9875], ["O", 0.7404, 0.7169, 0.3762], ["O", 0.3305, 0.4748, 0.3891], ["O", 0.5882, 0.4148, 0.918], ["O", 0.6811, 0.9415, 0.5137], ["O", 0.2602, 0.9766, 0.5492], ["O", 0.0448, 0.1871, 0.531], ["Y", 0.6759, 0.105, 0.4511], ["O", 0.8747, 0.7307, 0.5847], ["O", 0.2273, 0.9789, 0.0123], ["O", 0.4102, 0.9526, 0.214], ["Y", 0.9446, 0.6185, 0.9784], ["Y", 0.7431, 0.3876, 0.0017], ["Ba", 0.48, 0.0007, 0.9575], ["O", 0.2486, 0.3815, 0.8618], ["Y", 0.7769, 0.855, 0.0007], ["O", 0.0459, 0.1864, 0.2636], ["O", 0.1772, 0.4771, 0.2082], ["Y", 0.9208, 0.2268, 0.3981]]}, "structure_after_r2scan": {"lattice_angstrom": [[11.779, 0.047, 0.499], [0.047, 12.433, 0.004], [0.499, 0.004, 11.611]], "sites_fractional": [["Y", 0.2812, 0.6136, 0.3437], ["O", 0.9505, 0.7963, 0.9583], ["Y", 0.8402, 0.4563, 0.7792], ["O", 0.8193, 0.8325, 0.233], ["O", 0.9052, 0.0662, 0.0968], ["O", 0.4558, 0.4723, 0.0018], ["Y", 0.461, 0.1738, 0.1846], ["Ba", 0.5882, 0.6529, 0.9284], ["Y", 0.6311, 0.3575, 0.6291], ["Y", 0.6861, 0.3878, 0.3353], ["Y", 0.9793, 0.2432, 0.0727], ["Y", 0.0008, 0.7701, 0.2197], ["Y", 0.2587, 0.1502, 0.9436], ["O", 0.2461, 0.1012, 0.7611], ["O", 0.6629, 0.9868, 0.0841], ["O", 0.5565, 0.432, 0.4861], ["Y", 0.905, 0.8192, 0.7614], ["O", 0.0792, 0.8124, 0.6507], ["Ba", 0.6129, 0.8027, 0.6541], ["O", 0.9215, 0.3713, 0.9441], ["O", 0.471, 0.3753, 0.7341], ["O", 0.4555, 0.799, 0.8067], ["O", 0.447, 0.1592, 0.8635], ["O", 0.5869, 0.1029, 0.2976], ["Y", 0.1341, 0.3973, 0.5451], ["O", 0.645, 0.7454, 0.1063], ["Y", 0.1555, 0.8462, 0.4632], ["Y", 0.9979, 0.0197, 0.2764], ["O", 0.2512, 0.2575, 0.5637], ["Y", 0.7314, 0.6496, 0.2376], ["O", 0.0162, 0.5674, 0.49], ["O", 0.9527, 0.9779, 0.8092], ["O", 0.1893, 0.5014, 0.6902], ["O", 0.5114, 0.3353, 0.278], ["O", 0.5118, 0.2109, 0.5626], ["Y", 0.2001, 0.2952, 0.24], ["O", 0.822, 0.0778, 0.3479], ["O", 0.0637, 0.9089, 0.1396], ["O", 0.3266, 0.2013, 0.3299], ["Y", 0.474, 0.4845, 0.1875], ["Y", 0.366, 0.2254, 0.7058], ["O", 0.8067, 0.5151, 0.3566], ["Y", 0.0994, 0.4051, 0.8357], ["O", 0.9498, 0.6137, 0.7683], ["Ba", 0.0082, 0.4943, 0.2621], ["O", 0.0693, 0.3424, 0.3877], ["O", 0.735, 0.5075, 0.6435], ["Ba", 0.5486, 0.8861, 0.2632], ["O", 0.8169, 0.296, 0.1933], ["O", 0.4496, 0.6362, 0.2763], ["Y", 0.4135, 0.3211, 0.4442], ["O", 0.9872, 0.8597, 0.3839], ["O", 0.1864, 0.7508, 0.265], ["O", 0.1831, 0.9868, 0.316], ["O", 0.9089, 0.633, 0.1506], ["O", 0.7804, 0.5464, 0.941], ["O", 0.6618, 0.4919, 0.1752], ["Y", 0.2485, 0.9102, 0.1581], ["O", 0.2488, 0.6958, 0.5124], ["O", 0.7244, 0.8245, 0.8569], ["O", 0.1113, 0.3576, 0.0968], ["O", 0.7495, 0.2734, 0.4778], ["Y", 0.2162, 0.1038, 0.4538], ["O", 0.0734, 0.1557, 0.9376], ["Y", 0.8253, 0.6072, 0.5159], ["Y", 0.0933, 0.6404, 0.6332], ["Y", 0.8021, 0.8661, 0.4286], ["O", 0.9962, 0.3596, 0.6909], ["Ba", 0.2639, 0.8956, 0.7464], ["Y", 0.5136, 0.3139, 0.9141], ["O", 0.1252, 0.542, 0.9517], ["Ba", 0.3934, 0.5523, 0.6265], ["O", 0.6156, 0.2433, 0.0623], ["Y", 0.7364, 0.1216, 0.1675], ["Ba", 0.0349, 0.1395, 0.7126], ["Y", 0.264, 0.4424, 0.0202], ["O", 0.3356, 0.2624, 0.0836], ["Y", 0.0306, 0.9815, 0.9713], ["O", 0.7095, 0.7148, 0.4157], ["O", 0.2986, 0.4622, 0.4558], ["O", 0.6879, 0.3545, 0.8375], ["O", 0.6504, 0.9504, 0.5078], ["O", 0.2622, 0.9616, 0.5368], ["O", 0.0276, 0.1139, 0.4802], ["Y", 0.6494, 0.1152, 0.4618], ["O", 0.8316, 0.7761, 0.5945], ["O", 0.2274, 0.9738, 0.9793], ["O", 0.4109, 0.9971, 0.1448], ["Y", 0.9529, 0.6188, 0.9617], ["Y", 0.7439, 0.3882, 0.0326], ["Ba", 0.5186, 0.9696, 0.9302], ["O", 0.2573, 0.3243, 0.8647], ["Y", 0.7747, 0.8556, 0.0386], ["O", 0.0512, 0.1839, 0.2366], ["O", 0.2733, 0.4752, 0.2093], ["Y", 0.926, 0.2288, 0.3987]]}, "run_times": ["r²SCAN and HSE06 on the channel's crystal in our DFT code (8 atoms): 8 s on 16 vCPUs (Intel Xeon).", "melt, quench and vibrations of the glass with PET-MAD, 6 runs (96 atoms): 862 to 2,388 s each on 4 vCPUs (AMD EPYC, Intel Xeon).", "r²SCAN relaxation of the glass in our DFT code, 6 runs (96 atoms): 106 to 555 s each on 16 vCPUs (AMD EPYC).", "levels of the glass in our DFT code, once with HSE06 and twice with dielectric-dependent PBE0, 6 runs (96 atoms): 224 to 591 s each on 16 vCPUs (AMD EPYC, Intel Xeon).", "melt and quench of the insulator on the channel with PET-MAD, 10 runs (264 atoms): 1,088 to 1,526 s each on 16 vCPUs (AMD EPYC).", "r²SCAN relaxation of the stack in our DFT code, 10 runs (360 atoms): 219 to 447 s each on 16 vCPUs (AMD EPYC)."]}